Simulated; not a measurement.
{"formula": "Cs2KNbPo4", "space_group": "I-42m", "property": "relaxed structure and formation energy", "method": {"name": "r²SCAN+rVV10", "program": "our DFT code", "known_error": "On compounds with a large volume per atom in our tests, it missed measured formation enthalpies by 0.06 eV per atom and volumes by 1.7% on average."}, "notes": ["A learned potential took the relaxation's first steps, and DFT finished it. No distortion of lower symmetry was looked for, except any that an order of spins or orbitals brings, so the crystal may be unstable against one.", "The values with spin–orbit coupling rest on a further run, with no atom moved. All the others leave it out. In our tests on six compounds, our DFT code and VASP differed by 0.01 eV per atom on average in the coupling's effect on the formation energy.", "The hull is built from a list of measured and predicted phases of these elements, in the same method. Most of those were relaxed by a learned potential and then loosely by DFT, which in a few left the potential's cell as it was.", "In our tests the cohesive energies of 22 transition metals missed by 0.4 eV per atom on average, and a compound carries its elements' errors in proportion.", "Without spin–orbit coupling, which lowers free atoms of Tl, Pb, Bi and Po, the cohesive energy is too high.", "The density takes Po's mass number as 209.", "Our list of phases has no other structure of this formula, so none was compared.", "Nearly all the compounds of Po from which the hull is built are copies of like elements' compounds, so a missing competing phase is likelier than usual.", "Polonium has no stable isotope, so this crystal is radioactive.", "Its two gaps alone don't show whether spin–orbit coupling has inverted the bands.", "Without spin–orbit coupling, the gap in r²SCAN+rVV10 of a compound of Pb, Bi or Po can be far wider than the real one, as it is in PbTe and Bi₂Te₃.", "With spin–orbit coupling a gap in r²SCAN+rVV10 is usually too narrow, unless the bands are inverted, so it needn't be nearer the real one than the gap without."], "structure": {"cell": {"a": 9.267, "c": 8.529}, "sites": [["Cs", "4c", 0, 0.5, 0], ["K", "2a", 0, 0, 0], ["Nb", "2b", 0, 0, 0.5], ["Po", "8i", 0.1693, 0.1693, 0.3163]], "relaxed_in": "r²SCAN+rVV10", "before_relaxation": {"source": "a guess, made by putting other elements into another crystal's structure, with its cell estimated from like compounds, by learned potentials and a fit to DFT's volumes", "space_group": "I-42m", "cell": {"a": 9.271, "c": 8.57}, "sites": [["Cs", "4c", 0, 0.5, 0], ["K", "2a", 0, 0, 0], ["Nb", "2b", 0, 0, 0.5], ["Po", "8i", 0.1695, 0.1695, 0.3155]]}}, "values": {"formation_energy_eV_per_atom": -0.744, "energy_above_hull_meV_per_atom": 31, "cohesive_energy_eV_per_atom": 3.12, "band_gap_eV": 1.13, "gap_is_direct": true, "least_direct_gap_eV": 1.13, "density_g_per_cm3": 5.59, "volume_Å3_per_atom": 45.78, "magnetic_order": "none", "formation_energy_with_spin_orbit_eV_per_atom": -0.67, "band_gap_with_spin_orbit_eV": 0.71, "least_direct_gap_with_spin_orbit_eV": 0.71, "dimensions_of_bonding": 3, "is_polar": false, "nearest_neighbours_Å": {"Nb–Po": 2.72, "K–Po": 3.49, "Cs–Po": 3.78}, "neighbours": {"Cs": "8 Po (4 at 3.78 and 4 at 4.37 Å), 2 Cs at 4.26 Å, 2 K at 4.63 Å and 2 Nb at 4.63 Å", "K": "4 Po at 3.49 Å, 2 Nb at 4.26 Å and 4 Cs at 4.63 Å [4 more Po at 4.61 Å]", "Nb": "4 Po at 2.72 Å [tetrahedron]", "Po": "1 Nb at 2.72 Å, 1 K at 3.49 Å and 4 Cs (2 at 3.78 and 2 at 4.37 Å)"}, "lowest_mixture_of_other_formulas": [{"formula": "CsNb3Po3", "space_group": "P2_1/m", "share_of_atoms": 0.292, "formation_energy_eV_per_atom": -0.482, "structure_is_by_analogy": true}, {"formula": "KPo", "space_group": "Pbam", "share_of_atoms": 0.25, "formation_energy_eV_per_atom": -0.887, "structure_is_by_analogy": true}, {"formula": "CsPo", "space_group": "Pbam", "share_of_atoms": 0.25, "formation_energy_eV_per_atom": -0.966, "structure_is_by_analogy": true}, {"formula": "Cs2Po3", "space_group": "Pnma", "share_of_atoms": 0.208, "formation_energy_eV_per_atom": -0.822, "structure_is_by_analogy": true}], "energy_above_that_mixture_meV_per_atom": 31}, "notes_on_the_results": {"notes": ["The formation energy is relative to bcc Cs, bcc K, bcc Nb and simple cubic Po.", "The relaxed crystal is itself among the listed phases, one built by analogy with a form of Cs₂KNbTe₄.", "No moments survive from a start with parallel spins.", "The band gap is direct, at the zone-boundary point k = (1, 0, 0). Here k is in the reciprocal axes of the conventional cell."]}, "run_times": {"relaxation_and_ground_state": ["The learned potential PET-MAD, first guess at the structure, which DFT may not use (8 atoms): 11 s on 4 vCPUs (AMD EPYC).", "Our DFT code, r²SCAN+rVV10 single point, 2 runs (8 atoms, 3×3×3 k-mesh): 26 s and 68 s (spin-polarised) on 4 vCPUs (Intel Xeon).", "Our DFT code, r²SCAN+rVV10 relaxation (8 atoms, 3×3×3 k-mesh, 11 steps): 3.5 min on 4 vCPUs (Intel Xeon).", "Our DFT code, r²SCAN+rVV10 relaxation (8 atoms, 5×5×5 k-mesh, 4 steps): 20 s on 16 vCPUs (AMD EPYC).", "Our DFT code, r²SCAN+rVV10 single point with band energies, 2 runs (8 atoms, 3×3×3 k-mesh): 29 s (bands at 3 k-points) and 77 s (bands at 37 k-points) on 4 vCPUs (Intel Xeon).", "Our DFT code, r²SCAN+rVV10+SOC single point with band energies, 2 runs (8 atoms, 3×3×3 k-mesh): 72 s (bands at 7 k-points) and 3.1 min (with a search for the band edges over many further k-points) on 16 vCPUs (Intel Xeon).", "Together these used 1.7 vCPU-hours."]}}